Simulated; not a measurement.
{"formula": "La2SnO2", "space_group": "I4/mmm", "property": "orbital make-up of the electronic states", "method": {"name": "r²SCAN, with Löwdin's projections of the states", "program": "our DFT code", "known_error": "In our tests on 61 crystals, our DFT code and VASP agreed within 0.05 eV on a centre and 1 point on a share nine times in ten, but another choice of orbitals often changes a share by 10 to 60% of itself, and typically moves a centre by 0.1 eV, or by 0.3 for an early metal's d and 0.7 for a metal's p."}, "notes": ["Our DFT code projects the states on free atoms' orbitals, made orthogonal by Löwdin's method, and our own script averages over energy, so counts and shares are approximate.", "A shell's centre is the mean energy of the middle 80% of its filled states, over all its element's atoms, and its marks are the means around their 10% and 90% points. Its count includes its share of the bonds, so a formally empty shell has one too.", "What a shell has below the lowest energy that is counted, as in the 2s bands of N, O and F, is left out, so its count can be short.", "Energies are from the Fermi level, and states are counted down to −12 eV, or −17 for Sn 5s. A shell may have gaps between its marks, so its centre is a mean and needn't be a level. Weight in a distant band can pull a mark far out, and the centre too.", "Densities of states are of both spins, and are converged to about 5%, except beside narrow peaks and in dips. Those at the Fermi level are averaged over about 0.1 eV, so beside a steep edge they take in its tail.", "The rest of the states lies in shells that aren't named, such as most elements' outer s, or in no orbital, as between the atoms. Most metals' empty p shells aren't projected on, so their neighbours' counts and shares take in part of that weight.", "The d shell of La is wide enough to take in part of the neighbours' states, so its weight in the filled states and at the Fermi level can be too high.", "The f shell of La is empty in the free atom, so its count is mixed in from other states, and its weight in the filled states and at the Fermi level depends much on the projection.", "These states are calculated without spin–orbit coupling, which would split Sn 5p."], "values": {"filled_shells": {"La 5d": {"electrons_per_atom": 1.3, "centre_eV": -3.55, "lower_mark_eV": -5.2, "upper_mark_eV": -0.4}, "La 4f": {"electrons_per_atom": 0.2, "centre_eV": -3.02, "lower_mark_eV": -4.4, "upper_mark_eV": -0.3}, "Sn 5s": {"electrons_per_atom": 1.6, "centre_eV": -6.3, "lower_mark_eV": -7.0, "upper_mark_eV": -5.0}, "Sn 5p": {"electrons_per_atom": 2.9, "centre_eV": -0.72, "lower_mark_eV": -2.0, "upper_mark_eV": -0.2}, "O 2p": {"electrons_per_atom": 4.6, "centre_eV": -3.86, "lower_mark_eV": -4.5, "upper_mark_eV": -2.9}}, "states_at_the_fermi_level_per_eV_per_atom": 0.31, "mean_states_per_eV_per_atom_in_ranges_from_the_fermi_level": {"−1.5 to 0 eV": 0.49, "−0.3 to 0 eV": 0.67, "0 to 0.3 eV": 0.16, "0 to 1.5 eV": 0.15}, "shares_at_the_fermi_level_percent": {"Sn 5p": 62, "La 5d": 21, "O 2p": 6, "La 4f": 5, "Sn 5s": 2, "the rest": 4}, "states_at_the_fermi_level_per_eV_per_atom_of_its_element": {"La 5d": 0.16, "La 4f": 0.04, "Sn 5s": 0.029, "Sn 5p": 0.95, "O 2p": 0.045}}, "structure": {"cell": {"a": 4.011, "c": 14.88}, "sites": [["La", "4e", 0, 0, 0.3334], ["Sn", "2a", 0, 0, 0], ["O", "4d", 0, 0.5, 0.25]], "relaxed_in": "r²SCAN", "starting_structure": "a calculated one from the Alexandria database"}, "ground_state": {"method": "r²SCAN", "program": "our DFT code", "energy_above_hull_meV_per_atom": 0, "magnetic_order": "none"}, "notes_on_the_results": {"notes": ["Within 1.5 eV of the Fermi level the density of states, per eV and atom and averaged over about 0.1 eV, is highest (1.24) at −0.35 eV. It stays above half of that from −0.47 to −0.12 eV. Within 1.5 eV of the Fermi level it is lowest (0.14) at +0.90 eV."]}, "run_times": {"this_property": ["Our DFT code, r²SCAN single point with density of states (5 atoms, 9×9×9 k-mesh, 17×17×17 k-mesh for the density of states): 10 s on 16 vCPUs (AMD EPYC)."]}}